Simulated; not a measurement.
{"formula": "Th4UO10", "space_group": "R-3m", "property": "refractive index and optical absorption", "method": {"name": "r²SCAN+U by independent particles, moved to HSE06's gap, without excitons, local fields, phonons or spin–orbit coupling", "program": "dft", "known_error": "We have no test on magnets, and in our tests on 54 other crystals with direct gaps over 1.2 eV, it missed the refractive index measured below the gap by 3% on average."}, "notes": ["In a magnet one shift for all transitions is crude, and those within an ion's own shell, which colour many such crystals, are missing. Its magnetic order, with its orbitals, has less symmetry than the given structure, and so adds to any difference between polarisations. Domains, or warmth, would average that part out. With uranium, spin–orbit coupling could lower the edge by anything from almost nothing to about 1.2 eV, and no value from this spectrum is corrected for that. If p, d or f levels of uranium form a band edge, spin–orbit coupling mixes them, which can brighten a weak or forbidden transition, though not one that parity forbids, and can shrink the spread between polarisations. r²SCAN+U misplaces the f levels of uranium, so the transitions from or to them are unreliable.", "Spin–orbit coupling, which is left out, splits a partly filled f shell, and may change the gap and this spectrum markedly.", "The onsets share the error of HSE06's gap. In our tests on four magnetic dioxides of actinides, HSE06 missed the measured gap by 0.3 eV on average.", "Coordinates of k are in the reciprocal axes of the conventional cell.", "The remaining notes are on the crystal's structure and ground state.", "The ground state's moments on uranium are the spins alone, without the orbital moments that spin–orbit coupling brings. The real moments on uranium, and their order, may be quite different, or they may vanish.", "In our tests on UO₂, CeO₂ and CeF₃, the gap in r²SCAN+U was about 1 to 3 eV too narrow (against the measured gaps in Chen and Kaltsoyannis, J. Phys. Chem. C 126, 11426, 2022; Lukens et al., Chemical Science, 2023; and Itoh et al., Journal of Luminescence, 2009).", "With spin–orbit coupling a gap in r²SCAN+U is usually too narrow, so it needn't be nearer the real one than the gap without.", "r²SCAN+U can choose the wrong magnetic order, or give one to a crystal that really has none."], "caution": "Some of these results are doubtful; see the notes after them.", "structure": {"cell": {"a": 3.941, "c": 48.389}, "sites": [["Th", "6c", 0, 0, 0.2003], ["Th", "6c", 0, 0, 0.3992], ["U", "3a", 0, 0, 0], ["O", "6c", 0, 0, 0.0491], ["O", "6c", 0, 0, 0.1499], ["O", "6c", 0, 0, 0.2506], ["O", "6c", 0, 0, 0.3492], ["O", "6c", 0, 0, 0.4496]], "relaxed_in": "r²SCAN+U (U = 1 eV on uranium)", "starting_structure": "a calculated one from the Alexandria database"}, "values": {"refractive_index_at_long_wavelengths": 2.08, "electronic_permittivity": 4.31, "refractive_index_at_589_nm": 2.12, "refractive_index_at_589_nm_by_polarisation": {"across c": 2.13, "along c": 2.11}, "birefringence_at_long_wavelengths": 0.015, "birefringence_at_589_nm": 0.024, "abbe_number": null, "onset_of_direct_absorption_at_1_per_μm_eV": 2.67, "onset_above_band_gap_eV": 0.01, "onset_of_direct_absorption_at_10_per_μm_eV": 6.3, "direct_absorption_at_589_nm_per_μm": 0, "efficiency_of_an_ideal_solar_cell_0.5_μm_thick_by_direct_absorption_percent": 5.8}, "ground_state": {"method": "r²SCAN+U", "program": "dft", "energy_above_hull_meV_per_atom": 8, "magnetic_order": "ferromagnetic", "kind_of_order_is_decided_in_this_method": false}, "notes_on_the_results": {"notes": ["Every transition is moved up by 1.28 eV, which makes the least direct gap 2.66 eV, as in HSE06. That is also its band gap.", "The transition across r²SCAN+U's least direct gap, at the zone-boundary point k = (0, 0.5, 1), is forbidden or nearly so: its Kane energy 2|p|²/m is under 0.01 eV. No transition at that point up to 3.0 eV higher has a mean Kane energy of 1 eV.", "Some polarisation reaches 1 per μm at 2.66 eV, and each has done so by 3.92 eV. But they don't all reach it at once until 4.61 eV. By axis, it is first reached at 2.66 eV across c and 4.34 eV along c.", "Up to 10 eV, the mean ε₂, smoothed by 0.1 eV, has peaks of 0.32 at 3.4 eV and 5.9 at 9.3 eV.", "The mean index rises by 0.0441 from 656 to 486 nm, for an Abbe number of 25.4, which doesn't count, since the crystal absorbs at or near those wavelengths.", "Sunlight (AM1.5G) offers 4.4 mA/cm² above the band gap of 2.66 eV, of which a film 500 nm thick on a mirror, with no reflection at its front, absorbs 2.7. With only the radiative loss of a perfect absorber with that gap, a film's efficiency would be 5.8%.", "The order of its spins splits polarisations that the given structure makes alike, so the spread of the onsets is unsure, and the birefringence may owe something to that order.", "The remaining notes are on the crystal's structure and ground state.", "The magnetic order is undecided, since the lowest states are too close to rank with confidence.", "An order of the f orbitals strains the crystal by up to 0.5% and shifts atoms by up to 0.03 Å, which is averaged out in the structure that is given."]}, "run_times": {"this_property": ["HSE06 single point with band energies, 2 runs (15 atoms, 36 k-points, bands at 6 k-points, spin-polarised): 5.9 to 16 min each on 16 vCPUs.", "PBEsol+U single point, 2 runs (15 atoms, 15 k-points, spin-polarised): 12 s to 2.2 min each on 4 vCPUs (Intel Xeon).", "PBEsol+U search for the lowest filling of the orbitals (15 atoms, 15 k-points, spin-polarised, light settings): 1.7 min on 4 vCPUs (Intel Xeon).", "r²SCAN+U single point with independent-particle optics, 2 runs (15 atoms, 200 k-points, spin-polarised): 85 s (1 k-point for the optics, 80 empty bands) and 26 min (107 empty bands, k·p interpolation between the k-points) on 16 vCPUs (Intel Xeon).", "Together these used 13 vCPU-hours."]}}